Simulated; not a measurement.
{"fragment": "CN", "formula": "CN", "face": "Rh(211)", "about": "Part of a network of reactions for the thermal atomic layer deposition of Rh on itself. The slab was cut from the crystal at rev-vdW-DF2's lattice (a = 3.811 Å), and is 8.4 Å thick, with its lowest 50% of atoms held. It has (111) terraces three atoms wide, between (100) steps. In rev-vdW-DF2's tests of this slab with Cl, CO and an adatom, a finer k-mesh than the energies' moved an energy of adsorption by up to 0.02 eV (1.3%), a wider cell (where the site was the same) by 0.006 eV (0.4%), and more held layers by 0.03 eV (1.7%), where the percentages are of those energies' mean size. The clean slab has no moment in rev-vdW-DF2, but r²SCAN+rVV10 has a magnetic state that is 2 meV an atom lower, which isn't used.", "method": "Plane-wave PAW DFT. rev-vdW-DF2 made the structures and vibrations, from starts that learned potentials proposed, and r²SCAN+rVV10, optB88-vdW and RPBE are single points on those structures. optB88-vdW is close kin to rev-vdW-DF2, so their agreement shows little, and RPBE has no dispersion, so it binds large fragments too weakly. A star marks what is adsorbed. Each fragment is alone in its cell on a clean face, where a film that grows is crowded and rough. Energies are electronic, with no zero-point energy unless they say so. The slab is Rh72, with its lowest 36 atoms held, in a cell of 1.07 nm² by 22.5 Å, with a dipole correction. Its k-mesh is 2×2 shifted for structures and 3×3 for energies, which are extrapolated from a Gaussian smearing of 0.2 eV. Each energy had a search for lower electronic states. rev-vdW-DF2's also tested for a magnet, and the other methods have spin only where it found one. Free molecules and solids were relaxed in rev-vdW-DF2 too, in cells and meshes of their own, and each method has one cutoff for them and the slab. Atoms count as bonded within 1.22 times the sum of their covalent radii plus 0.1 Å, and hollows of different stacking aren't told apart. Wavenumbers are with the slab held still, so by the reduced mass the stretch of a bond to one of its atoms is too low, by up to about half where that atom is much the lighter.", "search": "The learned potential PET-MAD relaxed 40 starts, which were made by docking it at random sites. It then tried 16 changes to the lowest. Another learned potential relaxed 48 more starts. DFT relaxed 3 of the proposed structures.", "known_errors": ["Against 9 binding energies of H, O and small molecules on Ru, Rh and Ir, derived from measurements, the mean absolute error was 0.33 eV (29% of the mean size) in rev-vdW-DF2, 0.49 (43%) in r²SCAN+rVV10, 0.33 (29%) in optB88-vdW and 0.29 (25%) in RPBE. In rev-vdW-DF2, all of them were too strong. RPBE's error is mostly that of NH₃ and two alkanes, which it binds too weakly or not at all. In rev-vdW-DF2, 7 differences between them of over 0.2 eV (0.61 on average) were 25% off, and 100% had the right sign. So rev-vdW-DF2 missed our pass mark (0.2 eV and 25%, with differences under 50% off and 85% right in sign). Trends between faces are barely tested. No measured case had a halogen, a precursor or a large ligand, or was on Mo or a compound.", "A random 75 early fragments were searched again, about three times as hard and from another seed. In rev-vdW-DF2 that found a state over 0.1 eV lower (3% of a mean formation energy) in 6 of them, by at most 0.8 eV. The larger ones among them had had about 50 to 65 starts on PET-MAD, where later ones have 112."], "formation_energy_eV": {"reaction": "CH4(g) + NH3(g) → CN* + 3.5 H2(g)", "rev-vdW-DF2": 1.18, "r²SCAN+rVV10": 1.29, "optB88-vdW": 1.23, "RPBE": 1.94, "range": "0.76 eV, 54% of their mean size (0.11 eV without RPBE)", "signs": "agree"}, "in_rev-vdW-DF2": {"bonded": "C to 3 Rh; N to 2 Rh", "bonds_to_the_slab_Å": {"C1–Rh(s)": [2.06, 2.06, 2.06], "N2–Rh(s)": [2.06, 2.06]}, "own_bonds_Å": {"C1–N2": 1.29}, "bader_charge_e": -0.72, "bader_charges_e": {"C1": 0.3, "N2": -1.02}, "work_function_eV": {"clean": 5.15, "with_it": 5.29}, "d_band_centre_of_the_bonded_atoms_when_clean_eV": -1.76, "largest_move_of_a_slab_atom_Å": 0.18, "wavenumbers_cm-1": "332 337 343 389 461 1268", "poses_and_their_eV_above_it_on_the_structures_mesh": [["C to 3 Rh; N to 2 Rh", 0.0], ["C to 2 Rh; N to 3 Rh", 0.46], ["C to 4 Rh; N to 2 Rh", 0.6]], "structure_Å": "C1 0.00 0.00 0.09; N2 -0.66 -0.81 0.86; Rh(s) -1.18 0.77 -1.42; Rh(s) 0.99 -1.01 -1.42; Rh(s) 1.24 1.52 -0.55; Rh(s) -0.44 -2.70 0.07; Rh(s) -2.56 -0.97 0.07"}, "run_times": ["a search for a fragment's poses with the learned potential PET-MAD (74 atoms): 160 s on 16 vCPUs (Intel Xeon).", "relaxations with a learned potential, and not DFT (74 atoms): 7 s on one shared H100.", "rev-vdW-DF2 relaxation of a slab, 4 runs (72 to 74 atoms): 34 to 101 s each on 16 vCPUs (AMD EPYC, Intel Xeon).", "rev-vdW-DF2 single point on a slab, with a search for lower electronic states, 3 runs (72 to 74 atoms): 15 to 287 s each on 16 vCPUs (AMD EPYC).", "r²SCAN+rVV10 single point on a slab, with a search for lower electronic states, 2 runs (72 to 74 atoms): 139 to 203 s each on 16 vCPUs (AMD EPYC, Intel Xeon).", "optB88-vdW single point on a slab, with a search for lower electronic states, 2 runs (72 to 74 atoms): 33 to 43 s each on 16 vCPUs (AMD EPYC).", "RPBE single point on a slab, with a search for lower electronic states, 2 runs (72 to 74 atoms): 38 to 50 s each on 16 vCPUs (AMD EPYC).", "rev-vdW-DF2 force constants of an adsorbate by finite differences in the DFT code (74 atoms): 344 s on 16 vCPUs (AMD EPYC)."]}